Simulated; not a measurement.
{"formula": "Ta3Nb3Pd2", "space_group": "C2/m", "property": "plasma frequency and Fermi velocity", "method": {"name": "r²SCAN", "program": "The DFT code and BoltzTraP2 26.3.1", "known_error": "In our tests on 28 metals, its plasma frequencies missed the measured ones by 13% in the median and were mostly too high, most of all in the magnets Fe and FeSn, at 1.7 and 2.6 times the measured."}, "notes": ["BoltzTraP2 interpolated the bands from 9182 irreducible k-points. The sums over the Fermi surface are at 300 K, without spin–orbit coupling. The plasma frequency is Drude's, unscreened. All electrons are taken to have one mean free path λ, which isn't calculated. Correlations that make electrons heavier are left out."], "caution": "Some of these results are doubtful; see the notes after them.", "structure": {"cell": {"a": 13.403, "b": 4.661, "c": 4.717, "beta": 110.49}, "sites": [["Ta", "2a", 0, 0, 0], ["Ta", "4i", 0.1239, 0, 0.614], ["Nb", "2d", 0, 0.5, 0.5], ["Nb", "4i", 0.3772, 0, 0.8653], ["Pd", "4i", 0.25, 0, 0.2158]], "relaxed_in": "r²SCAN", "starting_structure": "a calculated one from the Alexandria database"}, "values": {"plasma_frequency_eV": 4.24, "rms_fermi_velocity_1e5_m_per_s": 3.68, "resistivity_times_mean_free_path_1e-16_ohm_m2": 11.4, "lowest_plasma_frequency_eV": 3.96, "highest_plasma_frequency_eV": 4.46, "resistivity_times_mean_free_path_along_best_axis_1e-16_ohm_m2": 10.2, "resistivity_times_mean_free_path_along_worst_axis_1e-16_ohm_m2": 12.7}, "ground_state": {"method": "r²SCAN", "program": "dft", "energy_above_hull_meV_per_atom": 89, "magnetic_order": "none"}, "notes_on_the_results": {"notes": ["The plasma frequency is 4.46 eV along b, 4.27 along c and 3.96 normal to the bc plane, with a root mean square of 4.24. On their own k-mesh, these sums have 0.88 states per eV and atom at the Fermi level.", "The resistivity times λ is 10.2 × 10⁻¹⁶ Ω m² along b, 11.6 along c and 12.7 normal to the bc plane, with a harmonic mean of 11.4.", "These figures aren't quite converged: between the two densest k-meshes that were used, the lowest, the middle and the highest plasma frequency differ by 0.22, 0.05 and 0.08 eV, and their root mean square by 3%."]}, "run_times": {"this_property": ["r²SCAN single point with band energies, 17 runs (8 atoms, 378 k-points): from 9 s (bands at 320 k-points) to 32 s (bands at 1,312 k-points) on 16 vCPUs, summing to 5.4 min.", "BoltzTraP2, band interpolation and Boltzmann transport, 4 runs (8 atoms, 7 bands): from 3 s (152 irreducible k-points) to 51 s (3,094 irreducible k-points) on 4 vCPUs (AMD EPYC), summing to 65 s.", "BoltzTraP2, band interpolation and Boltzmann transport (8 atoms, 7 bands, 9,182 irreducible k-points): 5.2 min on 32 vCPUs (AMD EPYC).", "Together these used 4.3 vCPU-hours."]}}